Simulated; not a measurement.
{"formula": "Bi2O3", "space_group": "P2_1/c", "property": "point defect", "of": {"defect": "interstitial O"}, "method": {"name": "r²SCAN supercell at one k-point, searched from several starting structures in PBEsol, corrected for its size, and set against HSE06's band edges", "program": "VASP 6.6.1, with our DFT code for the band edges and the permittivity, and pydefect 0.10.1 for the correction"}, "notes": ["Charges from 0 to −2 were calculated, in a supercell of 80 atoms whose images lie 11.9 Å apart. There, at one mean-value k-point, away from Γ, VASP relaxed eleven defect structures with PBEsol, and then, with r²SCAN, the best at each charge that the defect held. A relaxation stops, often at its first step in the second functional, once it is predicted to gain under 4 meV more in the first or 8 meV in the second, and that gain is counted. One that runs out of steps may have up to 50 meV left. The size correction (after Kumagai and Oba) uses a static permittivity of 22 to 86 by axis.", "Only its likeliest places were calculated, so a lower one may have been missed. Only the nearest neighbours are listed, so longer bonds may be left out. In such a compound of Bi, HSE06's gap may be too wide as well as too narrow, and the levels' depths err with it. The edges' error also passes into the formation energies of charged states, and of those with a shallow or localised carrier.", "The remaining notes are on the crystal's structure and ground state.", "With spin–orbit coupling a gap in r²SCAN is usually too narrow, so it needn't be nearer the real one than the gap without."], "caution": "Some of these results are doubtful; see the notes after them.", "values": {"host_band_gap_eV": 3.34, "stable_charges": [0, -2], "further_charges_may_be_stable": true, "transition_levels": [{"charges": "0/-2", "above_valence_band_eV": 1.08, "below_conduction_band_eV": 2.25}], "formation_energy_with_fermi_level_at_valence_band_top_eV": {"0": 1.53, "-2": 3.7}, "formation_energy_with_fermi_level_in_mid_gap_eV": 0.36, "growth_for_these_energies": {"favours_the_defect": "most", "chemical_potentials_from_elements_at_0_K_eV": {"O": -1.1}, "in_equilibrium_with": ["O₂ gas at 1000 K and 1 bar"]}, "opposite_growth": {"chemical_potentials_from_elements_at_0_K_eV": {"O": -2.12}, "in_equilibrium_with": ["elemental Bi"], "adds_to_formation_energy_eV": 1.02}}, "structure": {"cell": {"a": 9.309, "b": 7.342, "c": 10.114, "beta": 102.54}, "sites": [["Bi", "4e", 0.073, 0.1275, 0.1643], ["Bi", "4e", 0.2103, 0.5943, 0.0732], ["Bi", "4e", 0.2909, 0.1152, 0.9335], ["Bi", "4e", 0.4149, 0.5958, 0.8189], ["O", "4e", 0.0712, 0.1324, 0.825], ["O", "4e", 0.2163, 0.5614, 0.5748], ["O", "4e", 0.2217, 0.0466, 0.3434], ["O", "4e", 0.2683, 0.1966, 0.6136], ["O", "4e", 0.3068, 0.6419, 0.2838], ["O", "4e", 0.4187, 0.6481, 0.0304]], "relaxed_in": "r²SCAN", "starting_structure": "a calculated one from the Materials Project"}, "ground_state": {"method": "r²SCAN", "program": "our DFT code", "energy_above_hull_meV_per_atom": 10, "magnetic_order": "none"}, "notes_on_the_results": {"notes": ["Aligned by the mean electrostatic potential, HSE06's valence-band top lies 0.45 eV below r²SCAN's, and its conduction-band bottom 0.18 eV above r²SCAN's, whose gap is 2.71 eV with the supercell's settings. These values leave out spin–orbit coupling, which narrows the ground state's gap by 0.24 eV. Unless it is said below, a deep level stays put while those edges move, so its depth changes by that edge's shift.", "The level (0/−2) is where those two charges cross, but the charge −1 may be stable between them, since the search for a trapped hole found only one that has at most a quarter of its orbital on any one atom, and whose depth this method can't give. Such a carrier can still be a small polaron that one atom shares with its neighbours. By r²SCAN or r²SCAN+rVV10, with the self-interaction taken out, most that we examined had over two thirds of their orbital on seven atoms. The charge of 0 may not be stable at all, since the state at a charge of −1 may lie lower.", "At a charge of −2, it has 4 Bi at 2.17 to 2.53 Å and 1 O at 2.62 Å. At a charge of 0, it has 3 Bi at 2.10 to 2.54 Å.", "From its element at 0 K, whatever else that would form, it costs 1.10 eV less.", "No run was made at a positive charge, since the search stops where PBEsol shows no level of the defect's own for more holes, so such a state isn't ruled out.", "These further numbers aren't settled. A state at a charge of −1 isn't counted, since a carrier might trap itself more deeply. If it is counted, then by r²SCAN's own states, at 0, −1 and −2, the metastable (−1/−2) lies 0.88 eV above the valence-band top. At a charge of −1 the search for a trapped hole found one that is bound by 0.81 eV, but only 24% of it lies on its leading atom. The distortion that traps the hole costs 0.94 eV, so that its light would peak at 1.59 eV.", "O₂ is taken as no richer than at 1000 K and 1 bar, and all else is at 0 K. With the Fermi level less than 1.49 eV below the conduction-band bottom its energy is below zero, so it would form until it had pushed the Fermi level back.", "The remaining notes are on the crystal's structure and ground state.", "The crystal lies 10 meV per atom above another structure of this formula, a measured one (COD 1526458) in space group P2_1/c too but with its atoms arranged differently.", "The ground state's band edges weren't searched for again with spin–orbit coupling, so its gap with that may be too wide.", "Without spin–orbit coupling, a wide gap in r²SCAN of an oxide of Bi is typically within about 10% of the measured edge of absorption."], "on_the_method": {"known_error": "This sort of defect wasn't checked systematically, but donors' levels deeper than 0.1 eV were 0.4 eV from measured ones on average, and anion vacancies' 0.6 eV; formation energies were 0.5 eV off for Schottky and Frenkel pairs, nearly all in halides, and a like calculation of neutral oxygen vacancies was 0.8 eV off."}}, "run_times": {"this_property": ["Our DFT code, r²SCAN single point, 2 runs (40 atoms): 8 s (18 k-points) and 15 s (60 k-points) on 16 vCPUs (AMD EPYC).", "Our DFT code, HSE06 single point with band energies (40 atoms, 18 k-points, bands at 3 k-points): 5.5 min on 32 vCPUs (AMD EPYC).", "Our DFT code, r²SCAN single point with band energies (40 atoms, 36 k-points, bands at 4 k-points): 13 s on 16 vCPUs (AMD EPYC).", "Our DFT code, r²SCAN DFPT Γ-point phonons, permittivity and Born charges with their ground state (40 atoms, 24 k-points, further k-points of its own for the field's response): 4.1 min on 16 vCPUs (AMD EPYC).", "Our DFT code, r²SCAN DFPT Γ-point phonons with their ground state (40 atoms, 90 k-points): 15 min on 16 vCPUs (AMD EPYC).", "pydefect, finite-size charge corrections, 16 runs: 2 to 6 s each on 4 vCPUs (AMD EPYC), summing to 48 s.", "Its runs, timed or not, include those on the perfect crystal, and any on an element, but not those behind its hull of competing phases."]}}